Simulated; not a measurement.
{"formula": "Pr2O3", "space_group": "P-3m1", "property": "the gap's shift by zero-point motion and by warming, and its slope", "method": {"name": "the gap with temperature, starting from the crystal as relaxed in r²SCAN", "program": "VASP 6.6.1; our DFT code; the learned potential PET-OMat", "settings": {"functional": "r2SCAN"}, "run_in": "r²SCAN", "in_general": "Second-order perturbation theory (Allen, Heine and Cardona, non-adiabatic) shifts the ground state's band edges by PBEsol's or r²SCAN's harmonic phonons, corrected for long polar waves. Thermal expansion comes from a learned potential, which relaxes the crystal itself, and its effect from the ground state's method. Anharmonicity, spin–orbit coupling and excitons are omitted. PBE's zero-point shifts mostly lie within 25% of measured ones (Miglio and others, 2020), and slopes are usually too gentle. A run that names no functional takes r²SCAN where the tool allows that for the crystal, and otherwise PBEsol. In our tests on 15 crystals, r²SCAN's zero-point shifts were 40% over measured ones at the median. PBEsol's shifts are ABINIT's or Quantum ESPRESSO 7.5's, with our own pseudopotentials. r²SCAN's are VASP's, from displaced supercells. Our scripts join the sums and work out α, the expansion, supercells' force constants and, outside ABINIT, the longest waves.", "caveats": ["Its expansion is a learned potential's. Such potentials' expansions are typically 10 to 20% off measurement, and they often err on which axis expands more.", "A structure of 1926 has it in P321. This is the accepted one, in P-3m1.", "Our PAW files hold the 4f electrons of Pr in the core, as those of a trivalent ion, so its 4f moments and levels are left out unless a method treats that shell by name."]}, "caution": "Some of these results are doubtful; see the notes after them.", "values": {"zero-point_shift_of_the_gap_with_r²SCAN's_phonons_in_meV": null, "shift_of_the_gap_at_300_K_from_the_static_crystal's_with_r²SCAN's_phonons_in_meV": null, "change_of_the_gap_with_temperature_near_300_K_with_r²SCAN's_phonons_in_meV/K": null, "change_of_the_gap_with_temperature_near_300_K_at_a_fixed_lattice_with_r²SCAN's_phonons_in_meV/K": -0.665, "zero-point_shift_of_the_gap_at_a_fixed_lattice_with_r²SCAN's_phonons_in_meV": -410, "shift_of_the_gap_at_300_K_at_a_fixed_lattice_with_r²SCAN's_phonons_in_meV": -506, "band_gap_at_300_K_with_r²SCAN's_phonons_in_eV": null, "Fröhlich_coupling_α_of_the_more_strongly_coupled_carrier_with_r²SCAN's_phonons": 3.4}, "structure": {"cell": {"a": 3.895, "c": 6.087}, "sites": [["Pr", "2d", "1/3", "2/3", 0.2475], ["O", "1a", 0, 0, 0], ["O", "2d", "1/3", "2/3", 0.6453]], "relaxed_in": "r²SCAN", "starting_structure": "a calculated one from the Materials Project"}, "notes_on_the_results": {"notes": ["The gap with temperature, by the non-adiabatic theory of Allen, Heine and Cardona in VASP, with r²SCAN's electrons and harmonic phonons in the ground state's own cell. Between the ground state's band edges this calculation has a gap of 4.17 eV.", "At a fixed lattice, zero-point motion moves the valence edge (at Γ) by +221 meV and the conduction edge (at K) by −189, and so the gap by −410. At 300 K these are +278, −228 and −506 meV.", "For comparison, the long-range field of polar phonons alone would bind a hole by 211 meV (α = 3.4, with ⟨√m⟩² = 1.6 electron masses), and an electron by 147 meV (α = 2.4, with ⟨√m⟩² = 0.8 electron masses). That is Fröhlich's αħω, with ε∞ = 4.4, ε₀ = 21.3 and a mean polar phonon of 61 meV. The Born charges and ε∞ are by perturbation theory in our DFT code, with r²SCAN.", "The phonons' mean energy is 34 meV. The atoms' root mean square displacements along one axis at 0 and 300 K are, in pm: O 6.0 and 9.3; Pr 3.3 and 7.4.", "The thermal expansion is by the quasi-harmonic approximation to first order, in the learned potential PET-OMat, on a structure that the potential relaxed and DFT didn't. Put on the ground state's own cell, it changes the volume by +0.72% at 0 K and +1.68% at 300 K, by which temperature it has changed a by +0.44% and c by +0.79%. In r²SCAN that moves the gap by −17 and −36 meV, with a slope of −0.096 meV/K near 300 K. Such potentials' expansions are typically 10 to 20% off measurement, and they often err on which axis expands more. No other learned potential that this tool uses knows all its elements, to check that by.", "At a fixed lattice, the gap changes by −0.665 meV/K near 300 K. With the expansion's −17 and −36 meV, its shifts at 0 and 300 K would be −427 and −542 meV, with a slope of −0.762 meV/K, but those totals count as no value.", "The phonons were calculated in one supercell, of 90 atoms and with one wave vector for its electrons, and interpolated to a mesh of 24×24×16, with a correction for longer polar waves. Halving that mesh moves the shifts at 0 and 300 K by 10 and 17 meV, and the slope by 0.07 meV/K. The sum's broadening, of 20 meV, makes the polar phonons' part of the slope a tenth or two too steep."]}, "run_times": {"this_calculation": ["Our DFT code, r²SCAN single point, 5 runs (5 atoms): from 2 s (144 k-points) to 8 s (576 k-points) on 4 vCPUs (Intel Xeon), summing to 29 s.", "Our DFT code, r²SCAN DFPT permittivity and Born charges with their ground state (5 atoms, 144 k-points, 144-point k-mesh for the field's response in a reduced basis): 50 s on 4 vCPUs (AMD EPYC).", "The learned potential PET-OMat, relaxation, and quasi-harmonic phonons in supercells (5-atom unit cell): 39 s on 4 vCPUs (AMD EPYC).", "Our DFT code, r²SCAN single point with band energies, 7 runs (5 atoms, 144 k-points, bands at 39 k-points): 4 to 7 s each on 4 vCPUs, summing to 35 s."]}}